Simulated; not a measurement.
{"formula": "OsSbSe", "space_group": "P2_1/c", "property": "Seebeck coefficient against doping and temperature", "of": {"carriers": "electrons"}, "method": {"name": "Boltzmann equation at a constant relaxation time, on r²SCAN's bands with spin–orbit coupling", "program": "The DFT code and BoltzTraP2 26.3.1", "known_error": "In our only tests with gaps over 1 eV in r²SCAN, on three oxides and TiCoSb, whose gaps reach 2.2 eV, it fell short of all 14 measured coefficients, typically by a third."}, "notes": ["BoltzTraP2 interpolated the bands from 372 k-points that symmetry leaves distinct, and misses further points near the edges by about 2 meV.", "Each mass is that of one parabolic band with as many electrons and the same conductivity or Seebeck coefficient. Those are of the electrons alone, and count the undoped crystal's own among them.", "The values without an axis are for grains of all orientations side by side. In so low a symmetry the axes are the conductivity's principal ones, which are found anew at each doping and temperature.", "While one sign of carrier conducts, the coefficient depends on how the relaxation time changes with energy, and not on its length. The second set of values has scattering in proportion to the density of states, which in doped crystals missed measurements by more, nearly always falling short, and sometimes had the wrong sign.", "Doping only moves the Fermi level in the static crystal's bands, which is crude at 10²¹ per cm³. Phonon drag and polarons are left out, and whether the crystal can be so doped or so heated isn't calculated.", "The remaining notes are on the crystal's structure and ground state.", "The gap in r²SCAN is typically 20 to 30% too narrow, by our tests.", "With spin–orbit coupling a gap in r²SCAN is usually too narrow, so it needn't be nearer the real one than the gap without."], "caution": "Some of these results are doubtful; see the notes after them.", "structure": {"cell": {"a": 6.414, "b": 6.338, "c": 6.454, "beta": 112.8}, "sites": [["Os", "4e", 0.2131, 0.0053, 0.2001], ["Sb", "4e", 0.3553, 0.635, 0.121], ["Se", "4e", 0.1502, 0.1331, 0.8175]], "relaxed_in": "r²SCAN", "starting_structure": "a calculated one from the Materials Project"}, "values": {"net_doping_per_cm3": [1e+18, 1e+19, 1e+20, 1e+21], "seebeck_coefficient_microvolt_per_K": {"300 K": [-659, -462, -283, -143], "600 K": [-776, -578, -382, -191], "900 K": [-390, -605, -416, -219]}, "seebeck_coefficient_with_scattering_by_density_of_states_microvolt_per_K": {"300 K": [-526, -330, -150, -63], "600 K": [-675, -478, -285, -133], "900 K": [-244, -545, -363, -186]}, "seebeck_coefficient_by_axis_microvolt_per_K": {"best conducting": {"300 K": [-616, -420, -241, -134], "600 K": [-768, -570, -375, -205], "900 K": [-341, -611, -421, -222]}, "second": {"300 K": [-666, -469, -282, -174], "600 K": [-806, -608, -409, -194], "900 K": [-438, -612, -425, -226]}, "third": {"300 K": [-748, -551, -365, -110], "600 K": [-749, -550, -353, -163], "900 K": [-394, -582, -393, -200]}}, "conductivity_over_relaxation_time_1e18_per_ohm_m_s": {"300 K": [0.015, 0.15, 1.5, 14], "600 K": [0.013, 0.13, 1.3, 12], "900 K": [0.019, 0.11, 1.1, 10]}, "conductivity_over_relaxation_time_by_axis_1e18_per_ohm_m_s": {"best conducting": {"300 K": [0.023, 0.23, 2.1, 16], "600 K": [0.015, 0.15, 1.5, 14], "900 K": [0.023, 0.13, 1.3, 12]}, "second": {"300 K": [0.013, 0.13, 1.2, 16], "600 K": [0.013, 0.13, 1.4, 14], "900 K": [0.022, 0.12, 1.2, 12]}, "third": {"300 K": [0.0099, 0.1, 1.1, 10], "600 K": [0.0096, 0.096, 0.94, 7.7], "900 K": [0.012, 0.072, 0.7, 6.2]}}, "undoped_seebeck_coefficient_microvolt_per_K": {"600 K": 152, "900 K": 67}, "undoped_seebeck_coefficient_with_scattering_by_density_of_states_microvolt_per_K": {"600 K": 354, "900 K": 195}, "undoped_seebeck_coefficient_by_axis_microvolt_per_K": {"best conducting": {"600 K": 285, "900 K": 134}, "second": {"600 K": 100, "900 K": 3}, "third": {"600 K": -14, "900 K": 43}}, "undoped_conductivity_over_relaxation_time_1e18_per_ohm_m_s": {"600 K": 0.00023, "900 K": 0.016}, "undoped_conductivity_over_relaxation_time_by_axis_1e18_per_ohm_m_s": {"best conducting": {"600 K": 0.00029, "900 K": 0.021}, "second": {"600 K": 0.00026, "900 K": 0.018}, "third": {"600 K": 0.00015, "900 K": 0.01}}, "undoped_carriers_of_each_sign_per_cm3": {"600 K": 7800000000000000.0, "900 K": 6.8e+17}, "fermi_level_above_the_conduction_band_bottom_eV": {"300 K": [-0.12, -0.06, 0.01, 0.09], "600 K": [-0.32, -0.2, -0.08, 0.06], "900 K": [-0.52, -0.36, -0.18, 0.01]}, "conductivity_mass_in_electron_masses": {"300 K": [1.9, 1.9, 1.9, 2.0], "600 K": [2.2, 2.2, 2.2, 2.4], "900 K": [2.6, 2.6, 2.7, 2.8]}, "seebeck_mass_in_electron_masses": {"300 K": [3.6, 3.6, 4.1, 5.7], "600 K": [4.5, 4.5, 4.5, 4.4], "900 K": [4.0, 4.0, 3.9, 3.8]}, "highest_power_factor_over_relaxation_time_1e10_W_per_m_K2_s": {"300 K": 29, "600 K": 43, "900 K": 48}, "doping_at_that_power_factor_per_cm3": {"300 K": 1e+21, "600 K": 1e+21, "900 K": 1e+21}, "seebeck_coefficient_at_that_power_factor_microvolt_per_K": {"300 K": -143, "600 K": -191, "900 K": -219}, "gap_of_these_bands_eV": 1.12}, "ground_state": {"method": "r²SCAN", "program": "dft", "energy_above_hull_meV_per_atom": 0, "magnetic_order": "none"}, "notes_on_the_results": {"notes": ["The undoped crystal's own electrons and holes change the coefficient by 10 μV/K or more up to 10¹⁸ per cm³ at 900 K, and the second set's often at heavier doping and lower temperature too. Those values hang on the gap, and on giving electrons and holes the same relaxation time. r²SCAN usually makes a gap too narrow. HSE06 gives these bands a gap of 1.63 eV.", "The bands have a gap of 1.12 eV, against a gap of 1.24 eV without spin–orbit coupling.", "Within 0.3 eV of their bottom, the conduction bands have minima at Γ (one valley), at the zone-boundary point k = (0.5, 0.5, −0.5) (one valley, 0.07 eV higher), at a point near k = (0.6, 0.5, −0.38) (2 valleys, 0.10 eV higher), at a point near k = (0.3, 0.33, 0.17) (4 valleys, 0.10 eV higher) and further off at other points. Here k is in the reciprocal axes of the conventional cell. Valleys with a barrier of under 15 meV between them count as one.", "The undoped values hang on the gap, and the coefficient above all on the assumption that electrons and holes have the same relaxation time. At 600 K they hold only for a perfect crystal, since a real one's defects can outnumber so few carriers. At 600 K the coefficient can be tens of μV/K off, since the sums count no state over 18 kT from the Fermi level. At 300 K the gap is too wide for the sums to give them.", "The highest power factor is sought among the dopings of 10¹⁷ to 10²¹ per cm³ that give the coefficient the carriers' own sign, and leave the Fermi level within 0.5 eV of the gap. At 300, 600 and 900 K it is still rising at one of those limits."]}, "run_times": {"this_property": ["r²SCAN+SOC single point with band energies, 4 runs (12 atoms, 40 k-points): from 18 s (bands at 55 k-points) to 91 s (bands at 148 k-points) on 16 vCPUs, summing to 4.0 min.", "BoltzTraP2, band interpolation and Boltzmann transport (12 atoms, 12 bands, 372 irreducible k-points): 5 s on 4 vCPUs (AMD EPYC).", "BoltzTraP2, band interpolation and search for valleys (12 atoms, 12 bands, 372 irreducible k-points): 5 s on 4 vCPUs (AMD EPYC).", "Together these used 64 vCPU-minutes."]}}